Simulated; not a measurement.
{"formula": "SnS2", "space_group": "R-3m", "property": "point defect", "of": {"defect": "F on S's site", "site": ["S", "6c", 0, 0, 0.1385]}, "method": {"name": "HSE06 supercell at one k-point, with the atoms held where r²SCAN+rVV10 left them after a search in PBEsol, and corrected for its size", "program": "VASP 6.6.1, with our DFT code for the band gap and the permittivities, and pydefect 0.10.1 for the correction", "known_error": "Twenty donors' levels were 0.13 eV from measured ones on average, but the eight deeper than 0.1 eV were 0.3 off and the worst 1.2."}, "notes": ["Charges from +1 to −1 were calculated, in a supercell of 63 atoms whose images lie 9.7 Å apart. There, at one mean-value k-point, away from Γ, VASP relaxed 13 defect structures with PBEsol, and then, with r²SCAN+rVV10, the best at each charge that the defect held. A relaxation stops, often at its first step in the second functional, once it is predicted to gain under 4 meV more in the first or 8 meV in the second, and that gain is counted. One that runs out of steps may have up to 50 meV left. The size correction (after Kumagai and Oba) uses a static permittivity of 5.6 to 16.9 by axis. Of three sites it is on the one that is lowest at a charge of +1, by 0.01 and 0.01 eV in PBEsol. Its other charges were started only there, and on another site its levels may differ.", "VASP then ran HSE06 on four of the defect's structures and on the perfect cell, with the atoms held. Those are the states that were stable in r²SCAN or might become so, and the hybrid hasn't tested any other charge. The valence-band top is the perfect cell's highest level, moved by r²SCAN's step from its k-point to the true top, and the gap of 2.3 eV is HSE06's by our DFT code. These values leave out spin–orbit coupling, which hardly changes the ground state's gap.", "Only the nearest neighbours are listed, so longer bonds may be left out.", "The remaining notes are on the crystal's structure and ground state.", "The gap in r²SCAN+rVV10 is typically 20 to 30% too narrow, by our tests."], "caution": "Some of these results are doubtful; see the notes after them.", "values": {"host_band_gap_eV": 2.27, "stable_charges": null, "transition_levels": [{"charges": "+1/0", "above_valence_band_eV": null, "below_conduction_band_eV": null}, {"charges": "0/-1", "above_valence_band_eV": null, "below_conduction_band_eV": null}]}, "structure": {"cell": {"a": 3.661, "c": 53.699}, "sites": [["Sn", "3a", 0, 0, 0], ["Sn", "6c", 0, 0, 0.4445], ["S", "6c", 0, 0, 0.1385], ["S", "6c", 0, 0, 0.2494], ["S", "6c", 0, 0, 0.3606]], "relaxed_in": "r²SCAN+rVV10", "starting_structure": "a calculated one from the Materials Cloud three-dimensional crystals database, as copied in the data set Massive Atomic Diversity"}, "ground_state": {"method": "r²SCAN+rVV10", "program": "our DFT code", "energy_above_hull_meV_per_atom": 0, "magnetic_order": "none"}, "notes_on_the_results": {"notes": ["As the Fermi level rises through the gap, the defect's charge seems to go from +1 to 0, then −1. (+1/0) isn't settled: at a charge of 0, the study in r²SCAN, with self-interaction taken out, traps its electron, and the hybrid binds it less than that study does, and by under 0.6 eV if at all, on a structure from that study. Whatever that state's energy, the charges +1 and −1 cross 2.12 eV above the valence-band top and 0.14 eV below the conduction-band bottom, so the donor level is at least that deep. (0/−1) isn't settled: at a charge of 0, the study in r²SCAN, with self-interaction taken out, traps its electron, and the hybrid binds it less than that study does, and by under 0.6 eV if at all, on a structure from that study. The charge of −1 may not be stable at all, since the state at a charge of 0 may lie lower.", "Counting from the valence-band top, the study from r²SCAN+rVV10's energies, in the same gap, has (+1/0) at 1.80 eV. That study's energy at a charge of 0 isn't plain r²SCAN's, whose self-interaction tends to spread a carrier. The trapped electron's energy is taken from its orbital, as calculated in the same structure without that carrier. Not all of that study's levels are settled.", "At a charge of +1, it has 3 Sn at 2.37 Å, where S had 3 Sn at 2.57 Å, and lies 0.6 Å off the site. At a charge of −1, it has 3 Sn at 2.23 to 2.71 Å, where S had 3 Sn at 2.57 Å, and lies 0.7 Å off the site.", "With self-interaction taken out, the study in r²SCAN traps an electron 0.47 eV from the conduction-band bottom, at a charge of 0. Methods can differ by half an eV or more on such a carrier, even on one structure.", "These further numbers aren't settled. A state at a charge of 0 isn't counted, since a carrier is bound less than in r²SCAN with its self-interaction taken out. If it is counted, then by HSE06's own states, at +1, 0 and −1, (+1/0) lies 0.27 eV below the conduction-band bottom, and (0/−1) lies 0.02 eV below the conduction-band bottom.", "No starting structure put a second electron into the first one's distortion, so a state with two may lie lower than any here, which would deepen its level or add one."]}, "run_times": {"this_property": ["Our DFT code, r²SCAN single point, 2 runs (9 atoms): 4 s (49 k-points) and 8 s (200 k-points) on 4 vCPUs (AMD EPYC).", "Our DFT code, r²SCAN single point with band energies, 3 runs (9 atoms): from 6 s (49 k-points, bands at 28 k-points) to 8 s (49 k-points, bands at 39 k-points) on 4 vCPUs (AMD EPYC), summing to 21 s.", "Our DFT code, HSE06 single point with band energies (9 atoms, 49 k-points, bands at 2 k-points): 26 s on 16 vCPUs (AMD EPYC).", "Our DFT code, r²SCAN DFPT Γ-point phonons, permittivity and Born charges with their ground state (9 atoms, 100 k-points, further k-points of its own for the field's response): 23 s on 16 vCPUs (AMD EPYC).", "pydefect, finite-size charge corrections, 20 runs: 2 to 5 s each on 4 vCPUs, summing to 62 s.", "Its runs, timed or not, include those on the perfect crystal, and the semilocal search for the defect's structures."]}}